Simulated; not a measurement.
{"formula": "Mg2Pb", "space_group": "Fm-3m", "property": "a first look at the mean thermal expansion and, from orthorhombic up, each axis's", "method": {"name": "quasi-harmonic phonons in a learned potential, starting from the crystal as relaxed in r²SCAN", "program": "the learned potential PET-OMat", "settings": {"potential": "PET-OMat"}, "run_in": "PET-OMat", "by_quantity": ["bulk modulus: PET-OMat, Reuss's bound at 300 K, on a structure that the potential relaxed and DFT didn't", "Grüneisen parameter, linear thermal expansion: PET-OMat, quasi-harmonic to first order, on a structure that the potential relaxed and DFT didn't, at 300 K", "heat capacity: PET-OMat, quasi-harmonic to first order, at constant pressure, on a structure that the potential relaxed and DFT didn't, at 300 K"], "in_general": "The potential, not DFT, relaxes the crystal, whose phonons are calculated with it pulled and pushed. Grüneisen's relation gives the expansion, at the volume of 0 K. A potential's phonons can change erratically with strain. Which axis expands most is often wrong. The potential gives the forces and stresses. Our own scripts relax the crystal and take its compliance and force constants by finite differences, phonopy interpolates those, and the scripts sum over the modes.", "caveats": ["This first-order formula was chosen here over the full quasi-harmonic one because it matched measured expansions better, and this crystal may have been among those compared."]}, "notes": ["Thermal expansion, quasi-harmonic to first order, in the learned potential PET-OMat, which learned PBE. The potential itself relaxed the crystal, to 27.53 Å³ per atom, and every value here is for that structure, which DFT didn't relax. The phonons are on a dense mesh, with the crystal pulled and pushed a little. It leaves out electrons, spins, defects, melting and other changes of phase, and any anharmonicity beyond the modes' shift with strain."], "values": {"mean_linear_thermal_expansion_at_300_K_by_a_learned_potential_in_10⁻⁶/K": 18.4, "mean_linear_thermal_expansion_from_300_to_1000_K_by_a_learned_potential_in_10⁻⁶/K": null, "mean_Grüneisen_parameter_at_300_K_by_a_learned_potential": 1.36, "thermal_pressure_coefficient_at_300_K_by_a_learned_potential_in_MPa/K": 1.96, "Reuss_bulk_modulus_at_300_K_by_a_learned_potential_in_GPa": "35.3 (and 35.7 at 0 K without vibrations)", "heat_capacity_at_constant_pressure_at_300_K_by_a_learned_potential_in_J/(K·mol_of_atoms)": 24.5, "thermal_expansion_along_a_at_300_K_by_a_learned_potential_in_10⁻⁶/K": 18.4, "thermal_expansion_along_b_at_300_K_by_a_learned_potential_in_10⁻⁶/K": 18.4, "thermal_expansion_along_c_at_300_K_by_a_learned_potential_in_10⁻⁶/K": 18.4}, "structure": {"cell": {"a": 6.828}, "sites": [["Mg", "8c", 0.25, 0.25, 0.25], ["Pb", "4a", 0, 0, 0]], "relaxed_in": "r²SCAN", "starting_structure": "a measured one from the Crystallography Open Database"}, "notes_on_the_results": {"notes": ["At 300 K the mean linear coefficient is 18.4 × 10⁻⁶/K. The mean coefficient is 12.9 at 100 K, 17.3 at 200 K, 18.8 at 400 K, 19.0 at 500 K and 19.2 at 700 K. By 1000 K its mean length has changed by over 1.7%, beyond which this first-order theory isn't trusted. At face value, and if the crystal stays solid, it gives an average of 19.1 from 300 to 1000 K, which isn't counted as a result. The modes and the stiffness are kept as at 0 K, so a real crystal's coefficient usually rises further when hot.", "At 300 K the coefficient is the mean Grüneisen parameter, 1.36, times the heat capacity, 1.44 J/(K cm³), over three times the bulk modulus, 35.5 GPa by Reuss's bound, all at the volume that zero-point motion gives at 0 K. The first two multiply to the thermal pressure coefficient, by which the pressure rises at fixed volume: 1.96 MPa/K.", "The lowest third of the modes, at 54 cm⁻¹ on average and with 88% of their kinetic energy on Pb, have a Grüneisen parameter of 0.72, and add 3.3 × 10⁻⁶/K to the mean coefficient. For the middle third (151 cm⁻¹, 94% on Mg) those are 1.63 and 7.3, and for the highest (194 cm⁻¹, 94% on Mg) 1.79 and 7.8.", "Zero-point motion changes the static crystal's volume by +0.65%, and warming to 300 K by a further +1.19%. That takes the bulk modulus from the static crystal's 35.7 GPa to 35.3. The heat capacity at 300 K is 24.0 J/(K·mol of atoms) at constant volume, and 24.5 at constant pressure."]}, "run_times": {"this_calculation": ["The learned potential PET-OMat, relaxation (3 atoms): 8 s on 4 vCPUs (AMD EPYC).", "The learned potential PET-OMat, relaxation, and quasi-harmonic phonons in supercells (3-atom unit cell): 28 s on 4 vCPUs (AMD EPYC).", "Together these used 2.4 vCPU-minutes."]}}